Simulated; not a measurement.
{"formula": "MnNi3", "space_group": "Pm-3m", "property": "magnetic moments under pressure", "method": {"name": "r²SCAN, from cells of slightly less and more volume with the shape and atoms relaxed, at 0 K", "program": "dft", "known_error": "In our tests of r²SCAN on three strongly magnetic metals, the net moment's fall with pressure was within 12% of the measured one in two of them, but three times too small in YFe₂, and in 29 crystals whose d ln m/d ln V was 1 or more, another meta-GGA found no magnetic order in half, and typically differed by a factor of two in the rest."}, "notes": ["The remaining notes are on the crystal's structure and ground state.", "r²SCAN can give a metal moments that are too large, or that the real one lacks, and can choose the wrong order."], "structure": {"cell": {"a": 3.549}, "sites": [["Mn", "1a", 0, 0, 0], ["Ni", "3c", 0, 0.5, 0.5]], "relaxed_in": "r²SCAN", "starting_structure": "a measured one from the Crystallography Open Database"}, "values": {"log_moment_slope_with_log_volume": 0.52, "hydrostatic_bulk_modulus_GPa": 189}, "ground_state": {"method": "r²SCAN", "program": "dft", "energy_above_hull_meV_per_atom": 0, "magnetic_order": "ferromagnetic"}, "notes_on_the_results": {"notes": ["With 2% less and more volume (steps of 0.02 in ln V), and the shape and atoms relaxed, in the same magnetic order, the pressure changes by +3.95 and −3.61 GPa, which is a bulk modulus of 189 GPa.", "The integral of the spin density's size, which is 1.61 μB per atom, changes by −1.09% when squeezed and by +0.99% when stretched, so d ln m/d ln V is 0.52. The net moment changes by −0.051 and +0.044 μB per formula unit."]}, "run_times": {"this_property": ["r²SCAN relaxation in a fixed cell, 3 runs (4 atoms, 4,394 k-points, spin-polarised, 1 step): 9 to 10 s each on 16 vCPUs (AMD EPYC), summing to 29 s."]}}